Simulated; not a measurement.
{"formula": "BaZnIrO5", "space_group": "C2/c", "property": "magnetic ground state among collinear orders", "method": {"name": "r²SCAN", "program": "dft", "known_error": "On insulators without a U in our tests, it told rightly whether a magnet has a net moment or is an antiferromagnet in 124 of 135, missed measured ordered moments by 0.4 μB on average, and gave an order to 9 of 22 that really have none. Its competing phases and elements may have used any of our builds. Put on one zero, their energies agreed within 0.13 meV per atom in nine of ten, but about one magnetic run in fifty ended in another state."}, "notes": ["The moments are spins alone, and a site's is that within a sphere whose radius is about 0.4 of its atom's shortest bond. That holds only a third to three quarters of a 4d or 5d ion's spin.", "A label such as O2 counts that element's sites, in the structure's order.", "The values with spin–orbit coupling rest on a further run, with no atom moved and the spins started along c. All the others leave it out.", "With spin–orbit coupling a gap in r²SCAN is usually too narrow, so it needn't be nearer the real one than the gap without.", "The magnetic orders were compared without spin–orbit coupling, which is strong on Ir, and can change which is lowest."], "caution": "Some of these results are doubtful; see the notes after them.", "values": {"magnetic_order": "antiferromagnetic", "kind_of_order_is_decided_in_this_method": true, "net_moment_μB_per_formula_unit": 0.0, "site_moments_μB": {"Ir": [1.0, -1.0], "O2": [0.2, -0.2], "O3": [0.19, -0.19]}, "with_spin_orbit": {"sizes_of_spin_moments_μB": {"Ir": 0.93, "O": {"from": 0.01, "to": 0.18}}}, "without_it_on_the_same_k_points": {"sizes_of_spin_moments_μB": {"Ir": 1.0, "O": {"from": 0.0, "to": 0.2}}}, "list_of_orders": [{"order": "the ground state's order (spins opposed in all of the Ir–Ir pairs at 3.69 Å and all at 5.89 Å)", "energy_meV_per_magnetic_atom": -45}, {"order": "spins opposed in half of the Ir–Ir pairs at 3.69 Å and all at 5.89 Å", "energy_meV_per_magnetic_atom": -41}, {"order": "spins opposed in all of the Ir–Ir pairs at 3.69 Å and half at 5.89 Å", "energy_meV_per_magnetic_atom": -35}, {"order": "spins opposed in half of the Ir–Ir pairs at 3.69 Å and half at 5.89 Å", "energy_meV_per_magnetic_atom": -29}, {"order": "parallel spins", "energy_meV_per_magnetic_atom": 0}]}, "structure": {"cell": {"a": 6.811, "b": 9.579, "c": 7.312, "beta": 111.02}, "sites": [["Ba", "4e", 0, 0.3386, 0.25], ["Zn", "4e", 0, 0.691, 0.25], ["Ir", "4a", 0, 0, 0], ["O", "4e", 0, 0.0591, 0.25], ["O", "8f", 0.0928, 0.1858, 0.5896], ["O", "8f", 0.2111, 0.4361, 0.9287]], "relaxed_in": "r²SCAN", "starting_structure": "a calculated one from the Alexandria database"}, "ground_state": {"method": "r²SCAN", "program": "dft", "energy_above_hull_meV_per_atom": 61}, "notes_on_the_results": {"notes": ["By their coarse meshes of k-points, the list's energies can be several meV off.", "Spins are opposed in all of the Ir–Ir pairs at 3.66 Å. The spins form alternating (1 0 −1) layers, 2.9 Å apart. The pairs that O bridges at over 140° are Ir–O–Ir at 3.66 Å (146°), all opposed.", "This is the lowest state found from ten collinear starts. The list's distances and energies, per Ir, are from rougher runs with fewer k-points, on the structure relaxed from parallel spins. With the two compared states relaxed and with the full k-points, this state lies 55 meV per Ir below parallel spins. The list leaves out further states, from −28 up. In the list, the state at 0 is a metal.", "The ground state's band edges weren't searched for again with spin–orbit coupling, so its gap with that may be too wide.", "Without a U, the gap in r²SCAN of a compound with moments on an open d shell can be several times too narrow."]}}